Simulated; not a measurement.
{"formula": "Mg2ZrCu", "space_group": "P4mm", "property": "orbital make-up of the electronic states", "method": {"name": "r²SCAN, with Löwdin's projections of the states", "program": "our DFT code", "known_error": "In our tests on 61 crystals, our DFT code and VASP agreed within 0.05 eV on a centre and 1 point on a share nine times in ten, but another choice of orbitals often changes a share by 10 to 60% of itself, and typically moves a centre by 0.1 eV, or by 0.3 for an early metal's d and 0.7 for a metal's p."}, "notes": ["Our DFT code projects the states on free atoms' orbitals, made orthogonal by Löwdin's method, and our own script averages over energy, so counts and shares are approximate.", "A shell's centre is the mean energy of the middle 80% of its filled states, over all its element's atoms, and its marks are the means around their 10% and 90% points. Its count includes its share of the bonds, so a formally empty shell has one too.", "Energies are from the Fermi level, and states are counted down to −12 eV, or −17 for Zr 4d. A shell may have gaps between its marks, so its centre is a mean and needn't be a level. Weight in a distant band can pull a mark far out, and the centre too.", "Densities of states are of both spins, and are converged to about 5%, except beside narrow peaks and in dips. Those at the Fermi level are averaged over about 0.1 eV, so beside a steep edge they take in its tail.", "The rest of the states lies in shells that aren't named, such as most elements' outer s, or in no orbital, as between the atoms. Most metals' empty p shells aren't projected on, so their neighbours' counts and shares take in part of that weight.", "The remaining notes are on the crystal's structure and ground state.", "r²SCAN can give a metal moments that are too large, or that the real one lacks, and can choose the wrong order."], "caution": "The crystal's structure or ground state is in some doubt; see the notes after the results.", "values": {"filled_shells": {"Zr 4d": {"electrons_per_atom": 3.4, "centre_eV": -1.6, "lower_mark_eV": -3.8, "upper_mark_eV": -0.3}, "Cu 3d": {"electrons_per_atom": 9.7, "centre_eV": -3.25, "lower_mark_eV": -3.8, "upper_mark_eV": -2.5}}, "states_at_the_fermi_level_per_eV_per_atom": 0.5, "mean_states_per_eV_per_atom_in_ranges_from_the_fermi_level": {"−1.5 to 0 eV": 0.64, "−0.3 to 0 eV": 0.59, "0 to 0.3 eV": 0.49, "0 to 1.5 eV": 0.45}, "shares_at_the_fermi_level_percent": {"Zr 4d": 55, "Cu 3d": 6, "the rest": 39}, "states_at_the_fermi_level_per_eV_per_atom_of_its_element": {"Zr 4d": 1.11, "Cu 3d": 0.11}}, "structure": {"cell": {"a": 3.114, "c": 8.028}, "sites": [["Mg", "1a", 0, 0, 0], ["Mg", "1b", 0.5, 0.5, 0.2906], ["Zr", "1a", 0, 0, 0.5865], ["Cu", "1b", 0.5, 0.5, 0.802]], "relaxed_in": "r²SCAN", "starting_structure": "a calculated one from the Alexandria database"}, "ground_state": {"method": "r²SCAN", "program": "our DFT code", "energy_above_hull_meV_per_atom": 42, "magnetic_order": "ferromagnetic", "kind_of_order_is_decided_in_this_method": false}, "notes_on_the_results": {"notes": ["Within 1.5 eV of the Fermi level the density of states, per eV and atom and averaged over about 0.1 eV, is highest (0.76) at −0.40 eV. Within 1.5 eV of the Fermi level it is lowest (0.31) at +1.10 eV.", "The remaining notes are on the crystal's structure and ground state.", "The crystal's relaxation began in space group Pmm2 with 4 atoms in the primitive cell, and ended within 0.03 Å of the higher symmetry of space group P4mm.", "Another structure of this formula, one from Alexandria in space group I4/mmm, lies 27 meV per atom below the crystal.", "The magnetic order is undecided, since the lowest states are too close to rank with confidence."]}, "run_times": {"this_property": ["Our DFT code, r²SCAN single point with density of states (4 atoms, 605 k-points, 3,528-point k-mesh for the density of states, spin-polarised): 1.8 min on 4 vCPUs (Intel Xeon)."]}}